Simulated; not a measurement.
{"formula": "Sc2MnPt3Si4", "space_group": "P-4m2", "property": "orbital make-up of the electronic states", "method": {"name": "r²SCAN, with Löwdin's projections of the states", "program": "our DFT code", "known_error": "In our tests on 61 crystals, our DFT code and VASP agreed within 0.05 eV on a centre and 1 point on a share nine times in ten, but another choice of orbitals often changes a share by 10 to 60% of itself, and typically moves a centre by 0.1 eV, or by 0.3 for an early metal's d and 0.7 for a metal's p."}, "notes": ["Our DFT code projects the states on free atoms' orbitals, made orthogonal by Löwdin's method, and our own script averages over energy, so counts and shares are approximate.", "A shell's centre is the mean energy of the middle 80% of its filled states, over all its element's atoms, and its marks are the means around their 10% and 90% points. Its count includes its share of the bonds, so a formally empty shell has one too.", "Energies are from the Fermi level, and states are counted down to −12 eV, or −17 for Sc 3d and Si 3p. A shell may have gaps between its marks, so its centre is a mean and needn't be a level. Weight in a distant band can pull a mark far out, and the centre too.", "Densities of states are of both spins, and are converged to about 5%, except beside narrow peaks and in dips. Those at the Fermi level are averaged over about 0.1 eV, so beside a steep edge they take in its tail.", "The rest of the states lies in shells that aren't named, such as most elements' outer s, or in no orbital, as between the atoms. Most metals' empty p shells aren't projected on, so their neighbours' counts and shares take in part of that weight.", "The d shell of Sc is wide enough to take in part of the neighbours' states, so its weight in the filled states and at the Fermi level can be too high.", "These states are calculated without spin–orbit coupling, which would split Pt 5d.", "The remaining notes are on the crystal's structure and ground state.", "r²SCAN can give a metal moments that are too large, or that the real one lacks, and can choose the wrong order."], "caution": "The crystal's structure or ground state is in some doubt; see the notes after the results.", "values": {"filled_shells": {"Sc 3d": {"electrons_per_atom": 1.8, "centre_eV": -2.21, "lower_mark_eV": -6.7, "upper_mark_eV": -0.3}, "Mn 3d": {"electrons_per_atom": 5.7, "centre_eV": -3.02, "lower_mark_eV": -5.3, "upper_mark_eV": -1.1}, "Pt 5d": {"electrons_per_atom": 8.9, "centre_eV": -4.76, "lower_mark_eV": -6.8, "upper_mark_eV": -2.4}, "Si 3p": {"electrons_per_atom": 3.1, "centre_eV": -4.22, "lower_mark_eV": -7.9, "upper_mark_eV": -0.9}}, "states_at_the_fermi_level_per_eV_per_atom": 0.34, "mean_states_per_eV_per_atom_in_ranges_from_the_fermi_level": {"−1.5 to 0 eV": 0.48, "−0.3 to 0 eV": 0.34, "0 to 0.3 eV": 0.31, "0 to 1.5 eV": 0.45}, "shares_at_the_fermi_level_percent": {"Sc 3d": 37, "Si 3p": 26, "Pt 5d": 14, "Mn 3d": 9, "the rest": 14}, "states_at_the_fermi_level_per_eV_per_atom_of_its_element": {"Sc 3d": 0.62, "Mn 3d": 0.31, "Pt 5d": 0.15, "Si 3p": 0.22}}, "structure": {"cell": {"a": 3.867, "c": 10.719}, "sites": [["Sc", "2g", 0, 0.5, 0.234], ["Mn", "1a", 0, 0, 0], ["Pt", "1b", 0.5, 0.5, 0], ["Pt", "2g", 0, 0.5, 0.6363], ["Si", "1c", 0.5, 0.5, 0.5], ["Si", "1d", 0, 0, 0.5], ["Si", "2g", 0, 0.5, 0.856]], "relaxed_in": "r²SCAN", "starting_structure": "a calculated one from the Alexandria database"}, "ground_state": {"method": "r²SCAN", "program": "our DFT code", "energy_above_hull_meV_per_atom": 19, "magnetic_order": "antiferromagnetic"}, "notes_on_the_results": {"notes": ["Within 1.5 eV of the Fermi level the density of states, per eV and atom and averaged over about 0.1 eV, is highest (0.68) at +0.90 eV. Within 1.5 eV of the Fermi level it is lowest (0.23) at +0.35 eV.", "The remaining notes are on the crystal's structure and ground state.", "In its magnetic order, a distortion shifts atoms by up to 0.01 Å, which is averaged out in the structure that is given."]}, "run_times": {"this_property": ["Our DFT code, r²SCAN single point with density of states (20 atoms, 225 k-points, 1,377-point k-mesh for the density of states, spin-polarised): 96 s on 16 vCPUs (AMD EPYC)."]}}